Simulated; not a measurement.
{"formula": "ThPt2", "space_group": "I4/mmm", "property": "orbital make-up of the electronic states", "method": {"name": "r²SCAN, with Löwdin's projections of the states", "program": "our DFT code", "known_error": "In our tests on 61 crystals, our DFT code and VASP agreed within 0.05 eV on a centre and 1 point on a share nine times in ten, but another choice of orbitals often changes a share by 10 to 60% of itself, and typically moves a centre by 0.1 eV, or by 0.3 for an early metal's d and 0.7 for a metal's p."}, "notes": ["Our DFT code projects the states on free atoms' orbitals, made orthogonal by Löwdin's method, and our own script averages over energy, so counts and shares are approximate.", "A shell's centre is the mean energy of the middle 80% of its filled states, over all its element's atoms, and its marks are the means around their 10% and 90% points. Its count includes its share of the bonds, so a formally empty shell has one too.", "Energies are from the Fermi level, and states are counted down to −12 eV, or −17 for Th 6d. A shell may have gaps between its marks, so its centre is a mean and needn't be a level. Weight in a distant band can pull a mark far out, and the centre too.", "Densities of states are of both spins, and are converged to about 5%, except beside narrow peaks and in dips. Those at the Fermi level are averaged over about 0.1 eV, so beside a steep edge they take in its tail.", "The rest of the states lies in shells that aren't named, such as most elements' outer s, or in no orbital, as between the atoms. Most metals' empty p shells aren't projected on, so their neighbours' counts and shares take in part of that weight.", "The d shell of Th is wide enough to take in part of the neighbours' states, so its weight in the filled states and at the Fermi level can be too high.", "The f shell of Th is empty in the free atom, so its count is mixed in from other states, and its weight in the filled states and at the Fermi level depends much on the projection.", "These states are calculated without spin–orbit coupling, which would split Pt 5d, Th 5f and Th 6d."], "caution": "The crystal's structure or ground state is in some doubt; see the notes after the results.", "values": {"filled_shells": {"Th 6d": {"electrons_per_atom": 2.6, "centre_eV": -3.2, "lower_mark_eV": -5.7, "upper_mark_eV": -0.8}, "Th 5f": {"electrons_per_atom": 0.6, "centre_eV": -2.45, "lower_mark_eV": -4.8, "upper_mark_eV": -0.5}, "Pt 5d": {"electrons_per_atom": 8.9, "centre_eV": -3.49, "lower_mark_eV": -5.3, "upper_mark_eV": -1.6}}, "states_at_the_fermi_level_per_eV_per_atom": 0.29, "mean_states_per_eV_per_atom_in_ranges_from_the_fermi_level": {"−1.5 to 0 eV": 0.58, "−0.3 to 0 eV": 0.32, "0 to 0.3 eV": 0.29, "0 to 1.5 eV": 0.36}, "shares_at_the_fermi_level_percent": {"Th 6d": 37, "Pt 5d": 15, "Th 5f": 14, "the rest": 34}, "states_at_the_fermi_level_per_eV_per_atom_of_its_element": {"Th 6d": 0.33, "Th 5f": 0.13, "Pt 5d": 0.065}}, "structure": {"cell": {"a": 4.176, "c": 14.489}, "sites": [["Th", "4e", 0, 0, 0.156], ["Pt", "4c", 0, 0.5, 0], ["Pt", "4e", 0, 0, 0.364]], "relaxed_in": "r²SCAN", "starting_structure": "a calculated one from the Materials Project"}, "ground_state": {"method": "r²SCAN", "program": "our DFT code", "energy_above_hull_meV_per_atom": 0, "magnetic_order": "none"}, "notes_on_the_results": {"notes": ["Within 1.5 eV of the Fermi level the density of states, per eV and atom and averaged over about 0.1 eV, is highest (1.39) at the lower end of that range. Within 1.5 eV of the Fermi level it is lowest (0.17) at +0.90 eV.", "The remaining notes are on the crystal's structure and ground state.", "Learned potentials relaxed some other structures of this formula and put them higher, and DFT didn't calculate them, so one may still be lower."]}, "run_times": {"this_property": ["Our DFT code, r²SCAN single point with density of states (6 atoms, 9×9×9 k-mesh, 16×16×16 k-mesh for the density of states): 16 s on 16 vCPUs (AMD EPYC)."]}}